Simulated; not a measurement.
{"formula": "CrTiSnO6", "space_group": "P4_2nm", "property": "magnetic ground state among collinear orders", "method": {"name": "r²SCAN+U (U = 1 eV on Cr and 1.4 eV on Ti)", "program": "dft", "known_error": "On oxides and halides with a U in our tests, it told rightly whether a magnet has a net moment or is an antiferromagnet in 158 of 184, missed measured ordered moments by 0.3 μB on average, and gave an order to 10 of 11 that really have none. Its competing phases and elements may have used one too. Put on one zero, their energies agreed within 0.13 meV per atom in nine of ten, but about one magnetic run in fifty ended in another state."}, "notes": ["The moments are spins alone, and a site's is that within a sphere whose radius is about 0.4 of its atom's shortest bond.", "A label such as O3 counts that element's sites, in the structure's order.", "The values with spin–orbit coupling rest on a further run, with no atom moved and the spins started along c. All the others leave it out."], "caution": "Some of these results are doubtful; see the notes after them.", "structure": {"cell": {"a": 4.584, "c": 9.134}, "sites": [["Cr", "2a", 0, 0, 0], ["Ti", "2a", 0, 0, 0.3295], ["Sn", "2a", 0, 0, 0.6675], ["O", "4c", 0.1868, 0.1868, 0.166], ["O", "4c", 0.1991, 0.1991, 0.8433], ["O", "4c", 0.2078, 0.2078, 0.4952]], "relaxed_in": "r²SCAN+U (U = 1 eV on Cr and 1.4 eV on Ti)", "starting_structure": "a calculated one from the Alexandria database"}, "values": {"magnetic_order": "ferromagnetic", "kind_of_order_is_decided_in_this_method": false, "net_moment_μB_per_formula_unit": 2.0, "magnetisation_T": 0.24, "site_moments_μB": {"Cr": 1.77, "O3": -0.07}, "with_spin_orbit": {"sizes_of_spin_moments_μB": {"Cr": 1.77}, "net_spin_moment_μB_per_formula_unit": 2.0}, "without_it_on_the_same_k_points": {"sizes_of_spin_moments_μB": {"Cr": 1.77}, "net_spin_moment_μB_per_formula_unit": 2.0}, "list_of_orders": [{"order": "spins opposed in all of the Cr–Cr pairs at 4.58 Å and half at 5.60 Å", "energy_meV_per_magnetic_atom": 0.0}, {"order": "parallel spins", "energy_meV_per_magnetic_atom": 0}, {"order": "spins opposed in none of the Cr–Cr pairs at 4.58 Å and half at 5.60 Å", "energy_meV_per_magnetic_atom": 1.2}, {"order": "spins opposed in half of the Cr–Cr pairs at 4.58 Å and half at 5.60 Å", "energy_meV_per_magnetic_atom": 1.6}]}, "ground_state": {"method": "r²SCAN+U", "program": "dft", "energy_above_hull_meV_per_atom": 67}, "notes_on_the_results": {"notes": ["By their coarse meshes of k-points, the list's energies can be several meV off.", "The magnetic order is undecided, since the lowest states are too close to rank with confidence. One of them has opposed spins and no net moment, and the values are for another.", "This is the lowest state found from eight collinear starts. The list's distances and energies, per Cr, are from rougher runs with fewer k-points, on the structure relaxed from parallel spins. With the full k-points, and relaxed only where that promised a gain, the best other state lies within 0.1 meV per Cr of it. The gap depends on the order: in r²SCAN+U and on the same k-points, another state, with opposed spins and no net moment, has a gap that is 0.28 eV wider. The list leaves out further states, from +2.3 up.", "The electrons with a U may settle in several states, and this is the lowest that a search found in this cell.", "In our tests on oxides of tetravalent or pentavalent Cr, so narrow a gap in r²SCAN with a U was typically a quarter of HSE06's. So it may be several times too narrow, though the only one that we could set against measurement was too wide."]}}